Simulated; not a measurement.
{"formula": "TlScSb2O8", "space_group": "Cmmm", "property": "relaxed structure and formation energy", "method": {"name": "r²SCAN", "program": "our DFT code", "known_error": "On oxides and halides in our tests, it missed measured formation enthalpies by 0.07 eV per atom and volumes by 1% on average. Its competing phases and elements may have used any of our builds. Put on one zero, their energies agreed within 0.13 meV per atom in nine of ten, but about one magnetic run in fifty ended in another state."}, "notes": ["A learned potential took the relaxation's first steps, and DFT finished it. No distortion of lower symmetry was looked for, except any that an order of spins or orbitals brings, so the crystal may be unstable against one.", "The values with spin–orbit coupling rest on a further run, with no atom moved. All the others leave it out. In our tests on six compounds, our DFT code and VASP differed by 0.01 eV per atom on average in the coupling's effect on the formation energy.", "The hull is built from a list of measured and predicted phases of these elements, in the same method. Most of those were relaxed by a learned potential and then loosely by DFT, which in a few left the potential's cell as it was.", "In our tests the cohesive energies of 22 transition metals missed by 0.4 eV per atom on average, and a compound carries its elements' errors in proportion.", "Without spin–orbit coupling, which lowers free atoms of Tl, Pb, Bi and Po, the cohesive energy is too high.", "A label such as O1 counts that element's sites, in the structure's order.", "Our list of phases has no other structure of this formula, so none was compared.", "The gap in r²SCAN is typically 20 to 30% too narrow, by our tests."], "values": {"formation_energy_eV_per_atom": -1.864, "energy_above_hull_meV_per_atom": 36, "cohesive_energy_eV_per_atom": 4.69, "band_gap_eV": 1.7, "gap_is_direct": true, "least_direct_gap_eV": 1.7, "density_g_per_cm3": 6.86, "volume_Å3_per_atom": 12.51, "magnetic_order": "none", "formation_energy_with_spin_orbit_eV_per_atom": -1.849, "band_gap_with_spin_orbit_eV": 1.71, "least_direct_gap_with_spin_orbit_eV": 1.71, "dimensions_of_bonding": 3, "is_polar": false, "nearest_neighbours_Å": {"Sb–O": 1.95, "Sc–O": 2.06, "Tl–O": 2.2}, "neighbours": {"Tl": "6 O (4 at 2.20 and 2 at 2.27 Å) [TlO₆ octahedron, angles 80 to 100°]", "Sc": "6 O (4 at 2.06 and 2 at 2.20 Å) [ScO₆ octahedron, angles 87 to 93°]", "Sb": "6 O (2 at 1.95 and 4 at 2.04 Å) [SbO₆ octahedron, angles 75 to 102°]", "O1": "2 Sb at 2.04 Å (105° apart) and 1 Tl at 2.27 Å", "O2": "2 Sb at 2.04 Å and 1 Sc at 2.20 Å", "O3": "1 Sb at 1.95 Å, 1 Sc at 2.06 Å and 1 Tl at 2.20 Å"}, "shortest_distances_of_other_pairs_Å": {"Sb–Sb": 3.13, "Tl–Sc": 3.18, "Sc–Sb": 3.71, "Tl–Sb": 3.73}, "lowest_mixture_of_other_formulas": [{"formula": "ScSbO4", "space_group": "P2_1/c", "share_of_atoms": 0.5, "formation_energy_eV_per_atom": -2.556, "structure_is_from": "OQMD"}, {"formula": "TlSbO4", "space_group": "P2_1/c", "share_of_atoms": 0.5, "formation_energy_eV_per_atom": -1.246, "structure_is_by_analogy": true}], "energy_above_that_mixture_meV_per_atom": 36}, "structure": {"cell": {"a": 6.728, "b": 7.022, "c": 6.358}, "sites": [["Tl", "2a", 0, 0, 0], ["Sc", "2d", 0, 0, 0.5], ["Sb", "4l", 0, 0.5, 0.2537], ["O", "4i", 0, 0.3229, 0], ["O", "4j", 0, 0.3134, 0.5], ["O", "8o", 0.211, 0, 0.2646]], "relaxed_in": "r²SCAN", "before_relaxation": {"source": "a calculated one from the Alexandria database", "space_group": "Cmmm", "cell": {"a": 6.807, "b": 7.132, "c": 6.426}, "sites": [["Tl", "2a", 0, 0, 0], ["Sc", "2d", 0, 0, 0.5], ["Sb", "4l", 0, 0.5, 0.2538], ["O", "4i", 0, 0.3233, 0], ["O", "4j", 0, 0.3135, 0.5], ["O", "8o", 0.2099, 0, 0.2657]]}}, "notes_on_the_results": {"notes": ["Through its 6 O, Tl shares edges with 2 Sc, and corners with 8 Sb. Through its 6 O, Sc shares edges with 2 Tl, and corners with 8 Sb. Through its 6 O, Sb shares edges with 2 Sb, and corners with 4 Tl and 4 Sc.", "The formation energy is relative to hcp Tl, hcp Sc (ferromagnetic in r²SCAN, unlike the real metal; the moments lower that metal by about 40 meV per Sc atom), rhombohedral Sb and O₂ molecules.", "No moments survive from a start with parallel spins.", "The band gap is direct, at Γ."]}, "run_times": {"relaxation_and_ground_state": ["The learned potential PET-MAD, first guess at the structure, which DFT may not use (12 atoms): 13 s on 4 vCPUs (AMD EPYC).", "Our DFT code, r²SCAN single point, 3 runs (12 atoms): from 6 s (36 k-points) to 21 s (256 k-points) on 4 vCPUs, summing to 42 s.", "Our DFT code, r²SCAN relaxation (12 atoms, 72 k-points, 5 steps): 8 s on 4 vCPUs (AMD EPYC).", "Our DFT code, r²SCAN single point with band energies, 2 runs (12 atoms, 72 k-points): 8 s (bands at 4 k-points) and 17 s (bands at 91 k-points) on 4 vCPUs (Intel Xeon).", "Our DFT code, r²SCAN+SOC single point with band energies (12 atoms, 36 k-points, bands at 11 k-points): 24 s on 4 vCPUs (Intel Xeon).", "Together these used 7.5 vCPU-minutes."]}}